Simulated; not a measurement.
{"formula": "Na2Fe(SO4)2·4H2O", "space_group": "P2_1/c", "property": "a calculation that gave no result", "of": {"calculation": "Bader's analysis"}, "method": {"name": "Bader's analysis, for the crystal as relaxed in r²SCAN+U (U = 2.5 eV on Fe)", "program": "dft"}, "notes": ["The remaining notes are on the crystal's structure and ground state.", "In our tests on oxides, the gap in r²SCAN with a U missed measured ones by 0.5 eV on average, and was about as often too wide as too narrow.", "r²SCAN+U can choose the wrong magnetic order, or give one to a crystal that really has none."], "caution": "The crystal's structure or ground state is in some doubt; see the notes after the results.", "structure": {"cell": {"a": 5.493, "b": 8.238, "c": 11.145, "beta": 99.56}, "sites": [["Na", "4e", 0.1202, 0.0722, 0.3642], ["Fe", "2a", 0, 0, 0], ["H", "4e", 0.2239, 0.6372, 0.339], ["H", "4e", 0.233, 0.0524, 0.8133], ["H", "4e", 0.2456, 0.7209, 0.0156], ["H", "4e", 0.3302, 0.7034, 0.6414], ["S", "4e", 0.376, 0.2138, 0.6345], ["O", "4e", 0.1256, 0.5371, 0.331], ["O", "4e", 0.1833, 0.7189, 0.5798], ["O", "4e", 0.2102, 0.0861, 0.5777], ["O", "4e", 0.3211, 0.1291, 0.0703], ["O", "4e", 0.3532, 0.2319, 0.7654], ["O", "4e", 0.3615, 0.6725, 0.8713]], "relaxed_in": "r²SCAN+U (U = 2.5 eV on Fe)", "starting_structure": "a measured one from the Crystallography Open Database"}, "ground_state": {"method": "r²SCAN+U", "program": "dft", "energy_above_hull_meV_per_atom": 0, "magnetic_order": "ferromagnetic", "kind_of_order_is_decided_in_this_method": false}, "notes_on_the_results": {"notes": ["The DFT code has no result, since this run didn't finish.", "The remaining notes are on the crystal's structure and ground state.", "The magnetic order is undecided, since the lowest states are too close to rank with confidence."]}, "run_times": {"this_calculation": ["r²SCAN+U single point with Bader charges, stopped by an error, 3 runs (50 atoms, 84 k-points, spin-polarised): 2.4 to 5.5 min each on 16 vCPUs (AMD EPYC), summing to 10 min."]}}